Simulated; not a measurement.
{"material": "amorphous Sb₁₄Ge₁₂Ga₈Te₆₆", "nominal_atomic_percent": {"Ga": 8.0, "Ge": 12.0, "Sb": 14.0, "Te": 66.0}, "how_its_cells_were_made": "A learned potential (a NEP) cooled 6 melts of about 100 atoms (starting temperature 1200 K) at 0.7 K/ps, under 0.3 GPa, and another, PET-MAD, annealed them. VASP, in r²SCAN+rVV10 without spin, then relaxed each glass's atoms and volume at 0 K. The melts were cooled under a load, which was chosen to bring six trial glasses near their measured densities. So fast a quench leaves more disorder than a real glass has, and the composition may really crystallise or unmix.", "cell": "Number 4 of 6. One cell's values scatter about the glass's.", "atoms_in_the_cell": {"Ga": 8, "Ge": 12, "Sb": 14, "Te": 66}, "structure": {"method": "A learned potential's quench, last relaxed in r²SCAN+rVV10 by our DFT code.", "cubic_cell_side_angstrom": 15.135, "positions_angstrom": {"Ga": [[12.72, 9.97, 8.65], [10.67, 1.9, 8.13], [9.9, 5.01, 6.02], [8.03, 13.3, 5.39], [11.18, 6.6, 13.45], [9.76, 3.52, 11.32], [3.19, 4.75, 8.29], [1.96, 1.95, 13.72]], "Ge": [[2.59, 1.57, 4.87], [11.37, 12.78, 7.3], [0.3, 7.16, 7.85], [4.48, 4.92, 12.32], [7.37, 12.44, 14.06], [8.25, 2.52, 3.86], [14.16, 3.82, 13.77], [3.84, 14.16, 7.79], [8.7, 0.36, 13.28], [12.07, 2.63, 14.45], [7.55, 6.34, 3.73], [12.42, 8.63, 1.4]], "Sb": [[0.59, 13.08, 8.98], [4.93, 4.08, 1.89], [14.68, 0.56, 1.78], [2.45, 8.52, 8.78], [5.53, 9.29, 1.23], [4.91, 12.49, 10.98], [13.0, 0.55, 10.81], [12.75, 7.3, 4.64], [1.38, 9.49, 2.52], [4.69, 8.57, 12.25], [4.49, 11.89, 4.09], [14.3, 0.32, 5.88], [6.66, 6.37, 8.44], [6.35, 15.04, 1.51]], "Te": [[0.65, 4.72, 8.64], [4.61, 11.62, 7.64], [8.58, 13.32, 1.05], [14.18, 9.95, 10.79], [8.1, 1.61, 10.97], [12.48, 4.63, 6.54], [12.95, 7.36, 8.57], [3.65, 2.37, 7.14], [2.87, 10.78, 11.76], [7.53, 13.19, 8.01], [5.17, 4.03, 9.94], [9.4, 5.68, 9.77], [3.04, 14.55, 10.32], [10.21, 8.1, 0.23], [13.87, 10.3, 15.08], [11.16, 11.44, 13.1], [13.79, 11.79, 6.95], [9.8, 4.88, 3.37], [7.12, 10.79, 4.91], [2.07, 6.17, 0.28], [0.28, 2.64, 11.8], [6.31, 15.02, 4.34], [11.82, 1.97, 5.74], [6.74, 6.38, 0.89], [10.58, 13.63, 4.97], [6.01, 0.46, 7.71], [2.51, 6.56, 11.86], [13.65, 6.45, 2.09], [3.88, 9.09, 3.89], [6.05, 4.12, 4.54], [10.23, 10.72, 8.41], [12.04, 12.25, 0.61], [2.17, 14.19, 5.69], [7.75, 2.33, 1.21], [2.42, 8.96, 15.06], [0.72, 3.25, 0.56], [6.7, 6.07, 13.14], [2.25, 14.56, 14.11], [13.77, 6.34, 13.26], [14.67, 14.28, 14.46], [8.1, 9.65, 2.6], [14.22, 12.68, 11.32], [13.98, 13.1, 3.14], [0.22, 2.65, 4.74], [2.0, 10.56, 6.9], [4.43, 2.76, 13.71], [9.94, 7.8, 11.49], [8.6, 7.33, 6.17], [15.11, 0.75, 8.59], [3.92, 6.84, 6.91], [12.11, 3.18, 10.02], [0.34, 7.61, 5.29], [11.46, 0.35, 13.34], [11.98, 9.88, 3.61], [2.78, 5.72, 2.93], [7.05, 9.9, 13.83], [4.6, 12.12, 1.29], [5.65, 14.24, 13.19], [10.0, 4.21, 13.9], [6.34, 8.81, 9.84], [3.44, 1.43, 2.45], [1.53, 12.34, 2.3], [8.52, 3.22, 7.43], [12.13, 1.88, 1.81], [9.04, 12.94, 12.09], [10.7, 14.61, 9.18]]}}, "density": {"method": "The volume that VASP's r²SCAN+rVV10 gave after the learned potential's quench.", "known_error": "It was about 4% under the measured density in 32 chalcogenide glasses and films.", "g_per_cm3": 5.53}, "thermal_conductivity": {"method": "Calculated by the harmonic theory of Allen and Feldman, in r²SCAN+rVV10 without spin, by our plane-wave PAW DFT code. That relaxed the cell's atoms again at its volume, to 0.003 eV/Å, and found its force constants by perturbation theory, at 420 eV and Γ. They were interpolated to 4×4×4 wavevectors. The long-ranged forces of the Born charges are left out in this cell, and the levels there are smeared by 0.05 eV. A mode's diffusivity sums its couplings to the others by the heat flux, and we gave that sum's delta function a Gaussian's standard deviation of 0.28 meV, which is four spacings of the lower half of the modes. The modes have Bose–Einstein statistics, and the structure is frozen at every temperature. Anharmonicity, the long free paths of sound waves, any electrons' heat and a film's interfaces are left out.", "known_error": "It usually reads low, and it failed its check on changes. For about 35 chalcogenide glasses and films at room temperature, it gave a median of about 0.75 of the measured value, and 0.6 to 1.15 for eight in ten. Most bulk selenides read about 0.7, as did Ge₂Sb₂Te₅, the best-measured film, while one laboratory's films and two Te-rich glasses mostly read high. It followed the changes among bulk Ge–Ga–Se glasses, but among like tellurides it did worse than assuming none. Other temperatures are unchecked, and many such glasses soften or crystallise below 600 K.", "at_300_k_w_per_m_k": 0.13, "along_x_y_and_z_at_300_k_w_per_m_k": [0.122, 0.14, 0.128], "by_temperature_w_per_m_k": {"100 K": 0.123, "150 K": 0.127, "200 K": 0.129, "250 K": 0.129, "300 K": 0.13, "400 K": 0.13, "500 K": 0.13, "600 K": 0.131}, "notes_on_the_results": {"cautions": ["Its response to a field was very uneven, or off by over 10% by the program's estimate, so it was run again without the field."]}}, "run_times": ["r²SCAN+rVV10 relaxation, perturbation theory with a field and Allen–Feldman sums in our DFT code (100 atoms): 5,030 s on 16 vCPUs (AMD EPYC).", "r²SCAN+rVV10 relaxation, perturbation theory and Allen–Feldman sums in our DFT code (100 atoms): 4,533 s on 16 vCPUs (AMD EPYC)."]}